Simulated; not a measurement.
{"material": "amorphous Si₈₁N₁₉ at 2.289 g/cm³", "nominal_atomic_percent": {"N": 19.0, "Si": 81.0}, "how_its_cells_were_made": "Learned potentials (NEPs) cooled 6 melts of about 100 atoms (starting temperature 2700 to 3300 K) at 4.8 to 82 K/ps, at the stated density. Of several coolings of each, the amorphous one of lowest energy was annealed by the learned potential PET-MAD. The amorphous ones were 5 from NEP89 and 1 from the NEP fitted to PBEsol. VASP, in r²SCAN+rVV10 without spin, then relaxed each glass's atoms at 0 K. Springs hindered gas molecules from forming while it was hot. The density is an input. So fast a quench leaves far more dangling bonds than a real film has, and the composition may really crystallise or unmix.", "cell": "Number 3 of 6. One cell's values scatter about the glass's.", "atoms_in_the_cell": {"N": 20, "Si": 83}, "structure": {"method": "A learned potential's quench, last relaxed in r²SCAN+rVV10 by our DFT code.", "cubic_cell_side_angstrom": 12.373, "positions_angstrom": {"N": [[5.36, 11.6, 8.14], [8.77, 0.68, 5.57], [6.72, 9.17, 8.75], [4.51, 8.05, 10.12], [1.79, 2.79, 6.77], [5.9, 0.12, 5.59], [3.52, 10.74, 5.5], [2.3, 0.03, 7.56], [5.85, 0.98, 10.26], [2.3, 9.56, 7.87], [7.32, 1.28, 7.9], [3.13, 0.95, 5.01], [1.39, 5.66, 11.37], [5.61, 9.17, 6.17], [3.47, 0.42, 10.12], [7.69, 10.85, 6.75], [4.49, 1.91, 7.26], [7.02, 8.37, 11.53], [5.32, 10.56, 10.82], [4.91, 11.8, 3.13]], "Si": [[1.56, 7.5, 2.04], [3.77, 10.89, 2.08], [10.12, 9.98, 11.21], [3.57, 8.58, 2.97], [9.65, 5.31, 2.3], [5.52, 4.96, 8.77], [11.11, 10.56, 7.78], [11.5, 2.25, 0.79], [2.62, 4.18, 5.96], [11.79, 9.18, 9.6], [9.58, 9.21, 4.84], [1.97, 0.01, 9.33], [6.23, 10.25, 7.46], [8.08, 7.47, 4.18], [10.43, 2.98, 6.44], [1.71, 9.91, 9.54], [12.04, 5.31, 11.45], [2.35, 5.28, 9.92], [10.09, 1.47, 4.68], [2.88, 1.42, 6.7], [6.04, 6.17, 4.28], [6.56, 7.71, 6.03], [11.12, 3.03, 10.91], [8.76, 8.01, 11.47], [5.17, 6.94, 2.05], [5.77, 0.72, 7.24], [3.16, 8.62, 11.14], [8.59, 10.82, 3.47], [2.21, 0.24, 1.71], [4.2, 5.32, 0.52], [11.8, 8.8, 4.35], [11.4, 6.74, 9.6], [8.98, 12.05, 10.73], [10.47, 0.2, 8.88], [7.95, 4.76, 8.76], [4.36, 4.11, 10.68], [12.37, 1.49, 9.44], [7.46, 1.16, 9.67], [2.23, 10.89, 6.69], [6.53, 3.99, 5.23], [4.81, 3.64, 6.88], [0.08, 10.67, 5.75], [4.08, 3.54, 2.08], [4.39, 12.1, 4.78], [0.24, 3.03, 7.63], [3.99, 6.86, 8.96], [7.92, 0.93, 0.59], [8.01, 8.89, 2.3], [6.2, 2.91, 3.13], [7.93, 8.09, 8.03], [1.39, 6.21, 6.49], [4.56, 10.08, 0.02], [10.49, 11.85, 2.58], [11.42, 10.75, 0.73], [2.85, 8.01, 7.16], [0.46, 0.27, 0.14], [9.73, 5.82, 4.67], [5.82, 0.67, 2.17], [4.03, 1.51, 0.88], [1.82, 1.27, 3.82], [12.05, 6.49, 4.85], [8.63, 4.49, 6.36], [0.79, 5.47, 3.0], [8.7, 3.09, 10.34], [4.03, 9.08, 5.4], [6.28, 8.6, 0.75], [11.71, 4.61, 1.35], [9.73, 7.54, 1.3], [7.12, 3.08, 12.12], [0.51, 5.26, 8.4], [9.65, 1.72, 2.2], [9.05, 6.69, 9.51], [2.26, 3.69, 3.64], [8.05, 3.6, 1.8], [4.41, 1.74, 10.94], [4.97, 11.91, 9.81], [2.36, 6.72, 12.37], [12.02, 0.14, 4.3], [9.08, 9.79, 6.97], [8.97, 1.25, 7.22], [11.86, 8.73, 1.95], [7.54, 11.85, 5.33], [5.96, 9.01, 10.27]]}}, "density": {"method": "It's an input.", "g_per_cm3": 2.29}, "pressure": {"method": "The static pressure at that density, in r²SCAN+rVV10 by our DFT code.", "known_error": "It was within 1.5 GPa of VASP's in 19 films. It depends on the quench, and isn't a prediction of a deposited film's stress.", "gpa": -4.4}, "thermal_conductivity": {"method": "Calculated by the harmonic theory of Allen and Feldman, in r²SCAN+rVV10 without spin, by our plane-wave PAW DFT code. That relaxed the cell's atoms again at its volume, to 0.003 eV/Å, and found its force constants by perturbation theory, at 500 eV and the k-point (¼, ¼, ¼). They were interpolated to 4×4×4 wavevectors, with the long-ranged forces of the Born charges. A mode's diffusivity sums its couplings to the others by the heat flux, and we gave that sum's delta function a Gaussian's standard deviation of 1.2 meV, which is four spacings of the lower half of the modes. The modes have Bose–Einstein statistics, and the structure is frozen at every temperature. Anharmonicity, the long free paths of sound waves, any electrons' heat and a film's interfaces are left out.", "known_error": "It failed its check, and can read far too low. For 17 films of silicon nitride, silicon and carbon at room temperature, it gave a median 0.7 of the measured value, and 0.4 to 1.0 for eight in ten. It told them apart no better than one constant does. Hydrogenated silicon came out at a third of the measured value, and a bulk diamond-like carbon at under a tenth. Three carbon films read 0.8 to 1.5 at room temperature, and 0.4 to 0.9 at 100 K.", "cautions": ["Some of these results are doubtful; see the notes after them."], "at_300_k_w_per_m_k": 0.769, "along_x_y_and_z_at_300_k_w_per_m_k": [0.784, 0.719, 0.803], "by_temperature_w_per_m_k": {"100 K": 0.435, "150 K": 0.589, "200 K": 0.68, "250 K": 0.734, "300 K": 0.769, "400 K": 0.808, "500 K": 0.827, "600 K": 0.839}, "notes_on_the_results": {"cautions": ["In this cell, halving or doubling the Gaussian changes the value at 300 K by 11%.", "In this cell, halving or doubling the Gaussian changes the value at 100 K by 18%."]}}, "dielectric_response": {"method": "Perturbation theory in r²SCAN+rVV10 by our DFT code, on a shifted 2×2×2 mesh, with the ions' part from the harmonic modes at Γ. One soft mode can dominate that part in a cell.", "known_error": "These weren't checked against measurements, and defect levels in a quenched cell's gap can inflate them. In 16 cells the electronic constant was a median 7% above that of a method in VASP, and the static one 11%.", "electronic_dielectric_constant": 13.9, "static_dielectric_constant": 16.1, "mean_born_charges_e": {"N": -3.44, "Si": 0.83}}, "run_times": ["r²SCAN+rVV10 relaxation, perturbation theory with a field and Allen–Feldman sums in our DFT code (103 atoms): 1,817 s on 16 vCPUs (AMD EPYC)."]}